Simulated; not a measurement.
{"formula": "Sc4ZnGa", "space_group": "P2_1/m", "property": "optical response and colour of a metal", "method": {"name": "r²SCAN", "program": "dft", "known_error": "In our tests on 21 metals, its reflectance near 633 nm missed the measured one by 4 percentage points in the median, but by 19 to 28 in copper, TiN and AuAl₂, and in an earlier test by 38 in VN."}, "notes": ["The spectrum is that of independent particles, without local fields or spin–orbit coupling. The free electrons' damping isn't calculated, but taken as 0.1 eV. The transitions between bands are smeared by 0.1 eV, and their lifetimes, which would smooth peaks and dips, are left out.", "A reflectance is a flat surface's at normal incidence, and the colour is that of its mirror reflection in daylight. They and ε are means over polarisations. The film is free-standing and has that mean ε, and the sunlight is AM1.5G. The sphere is far smaller than the wavelength, and a value for a range is a mean over photon energy.", "The lowest plasmon is taken as the first energy at which ε₁ rises through zero with an ε₂ under 2, or under 5 if that zero is sharp. The strongest peak of energy loss can lie far higher. Over 8 eV ε₁ often grazes zero, so the plasmon can be many eV wide, and another zero could have counted. Its energy hasn't been tested against measurement."], "values": {"unscreened_plasma_energy_of_free_electrons_eV": 2.05, "least_unscreened_plasma_energy_over_polarisations_eV": 1.88, "polarisation_of_plasmon_and_onset": "in the direction in which the crystal conducts best", "lowest_plasmon_eV": 13.76, "interband_onset_eV": null, "reflectance_percent": {"450 nm": 47, "550 nm": 50, "633 nm": 53, "650 nm": 53}, "permittivity_at_633_nm": {"ε1": -1.2, "ε2": 17}, "interband_ε2": {"0.5 eV": 40, "0.75 eV": 34, "1 eV": 35, "1.25 eV": 34, "1.5 eV": 25, "2 eV": 17, "3 eV": 13, "5 eV": 5.5}, "plasmonic_quality_−ε1/ε2_at_633_nm": 0.07, "colour_CIELAB": {"L*": 76, "a*": 1, "b*": 2, "C*": 3}, "sunlight_absorbed_by_an_opaque_piece_percent": 45, "daylight_through_a_10_nm_film_percent": 29, "width_of_hyperbolic_range_eV": 0.0, "absorption_of_a_small_sphere_in_water_um2_per_um3": {"400 to 700 nm": 18, "700 to 1350 nm": 5.2}, "mean_interband_ε2_from_800_to_2500_nm": 33}, "structure": {"cell": {"a": 6.173, "b": 4.7, "c": 8.464, "beta": 90.22}, "sites": [["Sc", "2e", 0.0171, 0.25, 0.2929], ["Sc", "2e", 0.1846, 0.25, 0.9321], ["Sc", "2e", 0.5221, 0.25, 0.2102], ["Sc", "2e", 0.696, 0.25, 0.5796], ["Zn", "2e", 0.7262, 0.25, 0.902], ["Ga", "2e", 0.2293, 0.25, 0.6016]], "relaxed_in": "r²SCAN", "starting_structure": "a guess, made by putting other elements into another crystal's structure, and relaxing or resizing it with learned potentials"}, "ground_state": {"method": "r²SCAN", "program": "dft", "energy_above_hull_meV_per_atom": 6, "magnetic_order": "none"}, "notes_on_the_results": {"notes": ["The free electrons' plasma energy is 2.05 eV (2.2 at 18° from a, 2.0 at 18° from c and 1.9 along b). The plasmon is given for light polarised in the direction in which the crystal conducts best. That polarisation's ε₁ first rises through zero at 0.33 eV, but with an ε₂ of 40 that is too damped to count as a plasmon. The lowest zero that is sharp, or has little loss, is the plasmon at 13.76 eV.", "Up to 8 eV, the mean ε₂ of the transitions between bands has a local peak of 8.9 at 6.0 eV. For light polarised in the direction in which the crystal conducts best, the ε₂ of the transitions between bands is already over 1 at 0.3 eV, the lowest energy that is looked at, so no onset is given. A clear window, in which it stays under 1 just above the plasmon, is looked for only where the plasmon lies under 5 eV.", "At 633 nm, by axis, ε is −3.0 + 18i at 6° from c, −1.4 + 19i nearly perpendicular to the bc plane and 0.88 + 16i along b. Depending on the polarisation, the reflectance runs from 49 to 55%, a contrast of 6 points.", "Between 0.5 and 5 eV, a small sphere of it in water absorbs with its most prominent peak at 4.76 eV, where its cross-section for each volume is 74 μm² per μm³ and ε is −1.1 + 5.2i for the polarisation that absorbs most. The sphere's plasmon needs ε₁ near −3.5 and a small ε₂.", "From 1.60 eV to 2.97 eV, ε₁ is negative for one polarisation and positive for another, and that is the widest of several such stretches. But to count as hyperbolic it has to be larger in size than ε₂ in both, and no such range is 0.05 eV wide. Within that stretch it comes nearest at 2.20 eV, where ε is −3.4 + 16i at 18° from c and 2.3 + 14i along b."]}, "run_times": {"this_property": ["r²SCAN single point with independent-particle optics (12 atoms, 252 k-points, 111 empty bands, k·p interpolation between the k-points): 13 min on 16 vCPUs (AMD EPYC)."]}}